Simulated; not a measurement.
{"formula": "K2Y(CO3)(PO4)", "space_group": "P2_1/m", "property": "electric field gradients and quadrupole couplings", "method": {"name": "r²SCAN", "program": "dft", "known_error": "In our tests on 74 crystals, 83 quadrupole couplings of various elements lay typically 10% from the measured ones, and within 25% four times in five, though small ones can be far off."}, "notes": ["The gradients are for atoms at rest. Vzz is the tensor's principal value of largest size. A coupling is the size of eQVzz/h, for the isotope's tabulated quadrupole moment Q (Stone, IAEA, INDC(NDS)-0833, 2021). A site's number counts its element's sites in the structure's order.", "The remaining notes are on the crystal's structure and ground state.", "The gap in r²SCAN is typically 20 to 30% too narrow, by our tests."], "structure": {"cell": {"a": 5.632, "b": 7.079, "c": 10.014, "beta": 90.3}, "sites": [["K", "4f", 0.2575, 0.0194, 0.2159], ["Y", "2e", 0.2044, 0.25, 0.622], ["C", "2e", 0.2565, 0.25, 0.8935], ["P", "2e", 0.7107, 0.25, 0.4331], ["O", "2e", 0.0473, 0.25, 0.8375], ["O", "2e", 0.2894, 0.25, 0.0166], ["O", "2e", 0.4337, 0.25, 0.8083], ["O", "2e", 0.4352, 0.25, 0.4393], ["O", "2e", 0.8121, 0.25, 0.5776], ["O", "4f", 0.2034, 0.5707, 0.6389]], "relaxed_in": "r²SCAN", "starting_structure": "a calculated one from the Materials Project"}, "values": {"sites": {"K": {"Vzz_1e21_V_per_m2": -1.27, "asymmetry": 0.22, "Vzz_axis": "towards a neighbouring O", "isotope": "39K", "quadrupole_coupling_size_MHz": 1.86, "highest_NQR_line_MHz": 0.936}, "Y": {"Vzz_1e21_V_per_m2": 3.55, "asymmetry": 0.33}, "C": {"Vzz_1e21_V_per_m2": 2.98, "asymmetry": 0.37}, "P": {"Vzz_1e21_V_per_m2": -1.02, "asymmetry": 0.15}, "O1": {"Vzz_1e21_V_per_m2": 11.7, "asymmetry": 0.73, "isotope": "17O", "quadrupole_coupling_size_MHz": 7.24, "highest_NQR_line_MHz": 2.0}, "O2": {"Vzz_1e21_V_per_m2": -12.8, "asymmetry": 0.7, "isotope": "17O", "quadrupole_coupling_size_MHz": 7.91, "highest_NQR_line_MHz": 2.2}, "O3": {"Vzz_1e21_V_per_m2": 11.9, "asymmetry": 0.6, "isotope": "17O", "quadrupole_coupling_size_MHz": 7.38, "highest_NQR_line_MHz": 2.09}, "O4": {"Vzz_1e21_V_per_m2": 8.54, "asymmetry": 0.15, "isotope": "17O", "quadrupole_coupling_size_MHz": 5.29, "highest_NQR_line_MHz": 1.58}, "O5": {"Vzz_1e21_V_per_m2": 8.33, "asymmetry": 0.26, "isotope": "17O", "quadrupole_coupling_size_MHz": 5.16, "highest_NQR_line_MHz": 1.53}, "O6": {"Vzz_1e21_V_per_m2": 8.57, "asymmetry": 0.11, "isotope": "17O", "quadrupole_coupling_size_MHz": 5.3, "highest_NQR_line_MHz": 1.59}}}, "ground_state": {"method": "r²SCAN", "program": "dft", "energy_above_hull_meV_per_atom": 54, "magnetic_order": "none"}, "run_times": {"this_property": ["r²SCAN single point with electric field gradients (24 atoms, 96 k-points): 9 s on 16 vCPUs (Intel Xeon)."]}}